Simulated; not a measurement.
{"formula": "Th2Pd2In", "space_group": "P4/mbm", "property": "plasma frequency and Fermi velocity", "method": {"name": "r²SCAN", "program": "The DFT code and BoltzTraP2 26.3.1", "known_error": "In our tests on 28 metals, its plasma frequencies missed the measured ones by 13% in the median and were mostly too high, most of all in the magnets Fe and FeSn, at 1.7 and 2.6 times the measured."}, "notes": ["BoltzTraP2 interpolated the bands from 236 irreducible k-points. The sums over the Fermi surface are at 300 K, without spin–orbit coupling. The plasma frequency is Drude's, unscreened. All electrons are taken to have one mean free path λ, which isn't calculated. Correlations that make electrons heavier are left out."], "values": {"plasma_frequency_eV": 3.52, "rms_fermi_velocity_1e5_m_per_s": 4.08, "resistivity_times_mean_free_path_1e-16_ohm_m2": 17.2, "lowest_plasma_frequency_eV": 3.17, "highest_plasma_frequency_eV": 4.15, "resistivity_times_mean_free_path_along_best_axis_1e-16_ohm_m2": 13.0, "resistivity_times_mean_free_path_along_worst_axis_1e-16_ohm_m2": 20.5}, "structure": {"cell": {"a": 7.891, "c": 3.861}, "sites": [["Th", "4g", 0.1759, 0.6759, 0], ["Pd", "4h", 0.3719, 0.8719, 0.5], ["In", "2b", 0, 0, 0.5]], "relaxed_in": "r²SCAN", "starting_structure": "a calculated one from the Open Quantum Materials Database"}, "ground_state": {"method": "r²SCAN", "program": "dft", "energy_above_hull_meV_per_atom": 0, "magnetic_order": "none"}, "notes_on_the_results": {"notes": ["The plasma frequency is 3.17 eV in the ab plane and 4.15 along c, with a root mean square of 3.52. On their own k-mesh, these sums have 0.69 states per eV and atom at the Fermi level.", "The resistivity times λ is 20.5 × 10⁻¹⁶ Ω m² in the ab plane and 13.0 along c, with a harmonic mean of 17.2."]}, "run_times": {"this_property": ["r²SCAN single point with band energies (10 atoms, 180 k-points, bands at 42 k-points): 20 s on 4 vCPUs (AMD EPYC).", "r²SCAN single point with band energies, 4 runs (10 atoms, 180 k-points): from 16 s to 20 s (both of those: bands at 320 k-points) on 16 vCPUs (AMD EPYC), summing to 70 s.", "BoltzTraP2, band interpolation and Boltzmann transport, 3 runs (10 atoms): from 3 s (8 bands, 42 irreducible k-points) to 5 s (10 bands, 236 irreducible k-points) on 4 vCPUs (AMD EPYC), summing to 12 s.", "Together these used 21 vCPU-minutes."]}}